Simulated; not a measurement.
{"material": "amorphous Ga₃₉Sn₃₄Zn₂₇ oxide", "family": "amorphous oxide semiconductors", "design": {"base": "Sn", "second": "Ga", "second_percent": 39, "third": "Zn", "third_percent": 27, "fourth": null, "fourth_percent": 0}, "nominal_atomic_percent": {"Ga": 15.38, "O": 60.55, "Sn": 13.41, "Zn": 10.65}, "method": "The learned potential PET-MAD-S 1.6 cooled 6 melts of about 104 atoms (starting temperature 3300 to 3700 K) at 73 to 80 K/ps, with its pressure corrected to DFT's, to 45% of their starting temperature, and then to 300 K in a few ps. r²SCAN+rVV10 then relaxed each glass's atoms and volume at 0 K. Springs kept the hot anions from pairing. So fast a quench leaves more disorder than a real glass has, and the composition may really crystallise or unmix. VASP then calculated the cells in r²SCAN+rVV10 at one k-point, without spin. A cell counts as relaxed if no force is over 0.15 eV/Å. A learned potential proposes how the ions follow a strain or a field, and directions in which it slides are pinned. That can leave one cell's modulus a fifth too high. The moduli are Voigt's averages, an upper bound. Neighbours are counted within 1.32 times the cation's usual distance to its three nearest anions, and their means are over the cations. The mean bond length averages each kind of bond's median. The formation energy is from the elements' crystals and molecules, whose runs had their own cutoff and k-meshes, with no correction. The electrons' responses are plain r²SCAN's. ε∞ is from our DFT code, by perturbation theory on a 3×3×3 mesh, with the cells as VASP had relaxed them. The ions' part of κ is VASP's, with Born charges from a finite field at one k-point. The spectrum is VASP's, of independent electrons on a 3×3×3 mesh, with the empty bands raised by HSE06's shift. Tauc's line is fitted where α is 30,000 to 200,000 per cm, and no gap is given where it ends well below the cells' lowest transitions. The index is at 633 nm, from our DFT code's ε∞, with that spectrum's dispersion.", "check_against_measurements": {"summary": "Against measurements on dense films and bulk glasses of oxides and oxynitrides, this method's mean error, and its root-mean-square error in a change, were: density 1% low and 5% (45 cases); Young's modulus 18% low and 21% (29 cases); index 1% high and 3% (34 cases); dielectric constant κ 3% low and 37% (76 cases); Tauc gap 13% low and 23% (31 cases, and 1 with no value). Over amorphous materials of all sorts, they were 1% high and 2% for 50 bond lengths, and 1% high and 13% for 53 coordination numbers. No formation energy or thermal conductivity was compared. Those cases had ε∞ from VASP's finite field at one k-point, so the index and κ with our DFT code's ε∞ haven't been compared with measurements.", "properties": {"density": {"bar": "met", "least_change_taken_as_resolved": "12%"}, "Young's modulus": {"bar": "missed, with an error in a change of 21% (23% among films), against a bar of 11% and 64% for predicting no change", "least_change_taken_as_resolved": "26%"}, "refractive index": {"bar": "missed, with an error in a change of 4.1% among films, against a bar of 3.5% and 19% for predicting no change", "least_change_taken_as_resolved": "7%"}, "dielectric constant κ": {"bar": "missed, with an error in a change of 37% (45% among films), against a bar of 15% and 90% for predicting no change", "least_change_taken_as_resolved": "57%"}, "mean bond length": {"bar": "missed, with an error in a change of 2.7% among films, against a bar of 2% and 22% for predicting no change", "least_change_taken_as_resolved": "4%"}, "mean coordination number": {"bar": "missed, with an error in a change of 13% (15% among films), against a bar of 10% and 69% for predicting no change", "least_change_taken_as_resolved": "17%"}}}, "density_g_per_cm3": {"mean": 6.02, "standard_error": 0.064, "cells": 6}, "youngs_modulus_gpa": {"mean": 125.024, "standard_error": 2.57, "cells": 6}, "refractive_index": {"mean": 2.049, "standard_error": 0.008, "cells": 4}, "static_dielectric_constant": {"mean": 13.834, "standard_error": 0.637, "cells": 4}, "mean_coordination": {"mean": 5.029, "standard_error": 0.048, "cells": 6}, "mean_bond_length_angstrom": {"mean": 1.99, "standard_error": 0.004, "cells": 6}, "formation_energy_ev_per_atom": {"mean": -1.816, "standard_error": 0.003, "cells": 6}, "reuss_lower_bound_on_youngs_modulus_gpa": 118.271, "neighbours": {"Ga": {"O": {"number": 4.719, "median_distance_angstrom": 1.903}}, "O": {"Ga": {"number": 1.205, "median_distance_angstrom": 1.903}, "Sn": {"number": 1.277, "median_distance_angstrom": 2.061}, "Zn": {"number": 0.795, "median_distance_angstrom": 2.009}}, "Sn": {"O": {"number": 5.783, "median_distance_angstrom": 2.061}}, "Zn": {"O": {"number": 4.53, "median_distance_angstrom": 2.009}}}, "notes_on_the_results": {"remarks": ["HSE06's highest filled and lowest empty levels at Γ, which may be a defect's, lie 2.65, 2.62, 2.75, 2.44 eV apart in the cells. It puts the six levels on each side of the gap 1.21 eV further apart, on average, than r²SCAN does.", "No Tauc gap is given, since the fitted line ends below the cells' lowest transitions.", "The cells' own indices are 2.070, 2.054, 2.043, 2.031, and those cells' mean density is 5.932 g/cm³."]}, "run_times": ["melt and quench on the learned potential PET-MAD-S 1.6, 6 runs (101 to 104 atoms): 1,936 to 3,060 s each on 16 vCPUs (AMD EPYC, Intel Xeon).", "r²SCAN response to a field in our DFT code, 4 runs (101 to 104 atoms): 30 to 32 s each on one H100."]}